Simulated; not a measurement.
{"formula": "Fe2O3", "space_group": "R-3c", "property": "relaxed structure and formation energy", "method": {"name": "r²SCAN+U (U = 2.5 eV on Fe)", "program": "dft", "known_error": "On oxides and halides with a U in our tests, it missed measured formation enthalpies by 0.03 eV per atom and volumes by 1% on average. Its competing phases and elements may have used one too. Put on one zero, their energies agreed within 0.13 meV per atom in nine of ten, but about one magnetic run in fifty ended in another state."}, "notes": ["A learned potential took the relaxation's first steps, and DFT finished it. No distortion of lower symmetry was looked for, except any that an order of spins or orbitals brings, so the crystal may be unstable against one.", "The hull is built from a list of measured and predicted phases of these elements, in the same method. Most of those were relaxed by a learned potential and then loosely by DFT, which in a few left the potential's cell as it was.", "The energies of the metals with a U, and of O₂, F₂ and Cl₂, each have a shift that is fitted to measured formation enthalpies.", "The formation energy is relative to Fe's fitted energy and O₂'s fitted energy.", "In our tests on oxides, the gap in r²SCAN with a U missed measured ones by 0.5 eV on average, and was about as often too wide as too narrow.", "r²SCAN+U can choose the wrong magnetic order, or give one to a crystal that really has none."], "values": {"formation_energy_eV_per_atom": -1.703, "energy_above_hull_meV_per_atom": 0, "band_gap_eV": 2.44, "gap_is_direct": false, "least_direct_gap_eV": 2.46, "density_g_per_cm3": 5.23, "volume_Å3_per_atom": 10.14, "magnetic_order": "antiferromagnetic", "kind_of_order_is_decided_in_this_method": true, "net_moment_μB_per_formula_unit": 0.0, "dimensions_of_bonding": 3, "is_polar": false, "nearest_neighbours_Å": {"Fe–O": 1.95}, "neighbours": {"Fe": "6 O (3 at 1.95 and 3 at 2.12 Å) [FeO₆ octahedron, angles 78 to 102°]", "O": "4 Fe (2 at 1.95 and 2 at 2.12 Å)"}, "shortest_distances_of_other_pairs_Å": {"Fe–Fe": 2.9}, "lowest_mixture_of_other_formulas": [{"formula": "Fe5O8", "space_group": "P4_332", "share_of_atoms": 0.65, "formation_energy_eV_per_atom": -1.562, "structure_is_from": "the Materials Project"}, {"formula": "Fe3O4", "space_group": "Imma", "share_of_atoms": 0.35, "formation_energy_eV_per_atom": -1.65, "structure_is_from": "the Materials Project"}], "energy_above_that_mixture_meV_per_atom": -110}, "measured": ["Measured at an unlisted temperature: a = 5.036 Å and c = 13.747 Å (Maslen et al., Acta Crystallographica B, 1994; COD 2101167). The relaxed volume is 0.8% larger. In the measured cell, the relaxed fractional coordinates put every atom within 0.01 Å of its measured place.", "The measured enthalpy of formation is −1.707 eV per atom, at room temperature, taken here to be of the form with space group R-3c (quoted by Friedrich et al., arXiv:1811.08952, 2018).", "The measured band gap is about 2.2 eV, at an unstated temperature, taken here to be of the form with space group R-3c (quoted by Ahart et al., Physical Chemistry Chemical Physics, 2020).", "The measured optical gap is about 2.15 eV, at room temperature, from the reflectance spectrum, on a powder, taken here to be of the form with space group R-3c (Rettie et al., Journal of Materials Chemistry C, 2016).", "The measured magnetic order is antiferromagnetic (quoted by Parkinson, arXiv:1602.06774, 2016).", "The measured ordered moment of its Fe atoms is 4.22 μB (quoted by Dannegger et al., Physical Review B, 2023).", "Another published value of the ordered moment of its Fe atoms is 4.6 μB (quoted by Parkinson, arXiv:1602.06774, 2016).", "The measured Néel temperature is 955 K (quoted by Brok et al., Physical Review B, 2014).", "The measured direction of the moments is along c, below the Morin transition at about 260 K (quoted by Rajesh kumar et al., arXiv:1911.10730, 2019).", "The measured bulk modulus is 207 GPa, by X-ray diffraction under pressure, on a single crystal (Schouwink et al., American Mineralogist, 2011).", "The measured isotropic Young's modulus is 228 GPa, at 298 K, on a sample with 3% magnetite (quoted by the paper “A machine learning interatomic potential for the structural properties of hematite: supplemental material”). In a magnet, the spins and their domains can soften a measured modulus.", "The measured isotropic Poisson's ratio is 0.311, at 298 K, on a sample with 3% magnetite (quoted by the paper “A machine learning interatomic potential for the structural properties of hematite: supplemental material”).", "The measured hardness is 9.32 GPa, a mean Vickers hardness, under 0.98 N, by microindentation, on polished sections of the mineral (Young, thesis, 1961).", "The measured pressure of the first change of structure is 54 GPa, to a distorted perovskite, at room temperature, by x-ray diffraction, on a single crystal (Bykova et al., Nature Communications, 2016).", "The measured heat capacity is 20.78 J/(K·mol of atoms), at 298.15 K, from a thermochemical table (quoted by the CRC Handbook of Chemistry and Physics, 2000).", "The measured standard entropy is 17.46 ± 0.4 J/(K·mol of atoms), at 298.15 K, from the measured heat capacity (Snow et al., The Journal of Chemical Thermodynamics, 2010).", "The measured thermal conductivity of the lattice is 11.3 W/(m K), at 300 K (quoted by Toher et al., arXiv:1407.7789, 2014).", "The measured highest Raman-active phonon that isn't an LO mode is 614 cm⁻¹, by Raman spectroscopy, on a powder (Kirik et al., Materials, 2023).", "The measured static permittivity is 20.6, along c (quoted by Parkinson, arXiv:1602.06774, 2016).", "The measured static permittivity is 24.1, in the basal plane (quoted by Parkinson, arXiv:1602.06774, 2016).", "The measured ionisation energy is 6.6 eV, by photoelectron spectroscopy, on a film (Lohaus et al., Nature Communications, 2018).", "The measured hyperfine field of its Fe atoms is 54 T, at 20 K, by Mössbauer spectroscopy (quoted by Kuzmann et al., Pure and Applied Chemistry, 2003).", "The measured isomer shift of its Fe atoms is 0.37 mm/s, against α-iron, at room temperature, by Mössbauer spectroscopy, on natural hematite (Ristić et al., Croatica Chemica Acta, 2017).", "A measured enthalpy of formation is usually for about 298 K, and from the elements in their standard states. It includes zero-point motion and the heat that the compound and its elements take up from 0 K, which a calculated formation energy leaves out.", "A measured gap includes the effects of vibrations and of spin–orbit coupling, which usually narrow it, and an optical one is lower again by the exciton's binding. Where the gap is indirect, a value that isn't said to be direct or indirect may be the lowest direct gap.", "A real order can be non-collinear, or repeat over a longer distance than any of the few arrangements that are calculated.", "An ordered moment that is measured by neutrons includes the orbital part, and in an antiferromagnet is lowered by zero-point fluctuations of the spins, while a calculated one is the spin within a sphere.", "Measured: band gap 2.3 eV.", "Measured: band gap 2.1 eV (α, corundum type).", "Measured: band gap 2.1 eV (hematite, n-type).", "Measured: density 5.3 g/cm³ (haematite (α)).", "Measured: density 5.26 g/cm³ (hematite, from specific gravity).", "Measured: density 5200 kg/m³ (hematite, 293 K).", "Measured: formation enthalpy -824.2 kJ/mol.", "Measured: formation enthalpy -824.2 kJ/mol (haematite, 298.15 K).", "Measured: formation enthalpy -824.2 kJ/mol, or -1.708 eV/atom (haematite, 298.15 K).", "Measured: saturation moment per atom 0.002 μB (α (hematite), in a saturating field, along perpendicular to [111], weak ferromagnetic moment of canted antiferromagnet).", "Measured: smallest direct gap 2.58 eV (corundum, photoelectrochemical spectral response).", "Measured: volume 10.06 Å³/atom (diffraction).", "Measured: volume 10.09 Å³/atom (diffraction)."], "structure": {"cell": {"a": 5.048, "c": 13.785}, "sites": [["Fe", "12c", 0, 0, 0.145], ["O", "18e", 0.3055, 0, 0.25]], "relaxed_in": "r²SCAN+U (U = 2.5 eV on Fe)", "before_relaxation": {"source": "a measured one from the Crystallography Open Database", "space_group": "R-3c", "cell": {"a": 5.036, "c": 13.747}, "sites": [["Fe", "12c", 0, 0, 0.1448], ["O", "18e", 0.3061, 0, 0.25]]}}, "notes_on_the_results": {"notes": ["Through its 6 O, Fe shares a face with 1 Fe, edges with 3 Fe, and corners with 9 Fe (Fe–O–Fe 120 to 132°).", "Another structure of this formula, one from the Materials Project in space group Ia-3, lies 41 meV per atom above the crystal.", "The relaxed crystal is itself among the listed phases, one from the Materials Project, and the Materials Project or the COD lists a sample in its space group.", "Occupations of the d shells' natural orbitals, out of 1 for each spin, with U = 2.5 eV on Fe: Fe, majority 1.00 × 3, 0.99 × 2 and minority 0.26 × 2, 0.10 × 3.", "The band gap is indirect, from a point near k = (0.16, 0.39, 0.09) to a point near k = (0.04, 0.46, 0.58). The least direct gap lies at a point near k = (0.16, 0.4, 0.09). Here k is in the reciprocal axes of the conventional cell."]}, "run_times": {"relaxation_and_ground_state": ["r²SCAN+U single point, 18 runs: from 4 s (10 atoms, 108 k-points, spin-polarised, light settings) to 15 s (10 atoms, 432 k-points, spin-polarised) on 4 vCPUs, summing to 2.4 min.", "r²SCAN+U relaxation (10 atoms, 108 k-points, spin-polarised, 5 steps): 8 s on 4 vCPUs (Intel Xeon 6975P-C).", "r²SCAN+U relaxation (10 atoms, 108 k-points, spin-polarised, 6 steps): 4 s on 16 vCPUs (AMD EPYC 9R45).", "r²SCAN+U single point with band energies, 3 runs (10 atoms, 432 k-points, spin-polarised): from 12 s (bands at 61 k-points) to 25 s (bands at 94 k-points) on 4 vCPUs, summing to 59 s.", "Together these used 15 vCPU-minutes."]}}